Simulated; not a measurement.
{"material": "amorphous BYO₃ on GaN", "family": "amorphous insulators on GaN and silicon carbide", "design": {"channel": "GaN", "host": "Y", "guest": "B", "share": 0.5, "nitrogen": 0}, "what": "one cell of amorphous BYO₃", "formula": "Y22B22O66", "method": "Quenched from the melt with the learned potential PET-MAD, which also gave the vibrations, and relaxed with its cell in r²SCAN (our DFT code). The gap with vibrations is from one snapshot, so its difference from the gap at rest is noisy. A gap is at Γ. It passes over one filled level for every 20 anions, and up to as many empty ones that are spread over fewer than ten atoms. The optical permittivity is from r²SCAN in VASP.", "check_against_measurements": {"summary": "Barriers for holes were compared with 18 photoemission values from three groups, mostly of simple oxides on GaN. A change of insulator within one group's values was 0.63 eV off, against 1.03 eV for predicting no change, but among the metal oxides alone it was hardly better than predicting no change. Barriers for electrons failed the same check (1.6 eV off, no better than no change), and oxynitrides, the interface's own dipole and the other properties are unchecked.", "properties": {"barrier for holes": {"bar": "missed, with an error in a change of 0.63 eV, where 0.5 was allowed and predicting no change gives 1.03", "least_change_taken_as_resolved": "0.65 eV"}}, "failed": {"barrier for electrons": "an error in a change of 1.63 eV, against a bar of 0.50 and 1.60 for predicting no change"}}, "known_limit": "Against 12 measured cases on GaN and SiC, ten of this method's conduction edges were within about 0.8 eV, as often high as low. MgO's was about 3 eV too low, and that of an oxide of Al and Ti 1.5 eV too high. So a change in the barrier for electrons between insulators was no better than predicting none.", "caveats": ["By our own rule, a cell is partly crystallised if its cations' strongest Bragg peak is over half a perfect crystal's. Glassy ones have 0.15 to 0.4 of it, and some lie between.", "The hybrid's gaps of these glasses can miss those of real films by about 2 eV either way. Silica's is 9.9 eV against a measured 8.9 (Afanas'ev and Stesmans, 2000), and MgO's barriers on GaN are 2.3 eV for holes and 0.1 for electrons, against a measured 1.2 and 2.8 (Supardan and colleagues, 2019)."], "quench_ps": 14.4, "partly_crystallised": false, "density_g_cm3": 3.844, "optical_permittivity_zz": 3.107, "gap_ev": {"r2scan": 4.879, "hse06": 5.996, "dielectric_dependent_pbe0": 7.44, "dielectric_dependent_pbe0_with_vibrations": 7.195}, "cations": {"B": {"anions_around": 3.0, "median_bond_angstrom": 1.377}, "Y": {"anions_around": 6.773, "median_bond_angstrom": 2.309}}, "largest_force_left_ev_angstrom": 0.05, "structure_from_learned_potential": {"lattice_angstrom": [[11.23, 0.0, 0.0], [0.0, 11.23, 0.0], [0.0, 0.0, 11.23]], "sites_fractional": [["Y", 0.0572, 0.4823, 0.534], ["O", 0.8625, 0.5199, 0.5127], ["O", 0.4396, 0.5696, 0.3698], ["Y", 0.6672, 0.5627, 0.0559], ["B", 0.4551, 0.422, 0.923], ["Y", 0.1315, 0.6153, 0.8371], ["O", 0.9189, 0.0913, 0.1094], ["B", 0.0387, 0.4797, 0.2655], ["B", 0.1955, 0.856, 0.237], ["O", 0.109, 0.1124, 0.9196], ["B", 0.481, 0.5307, 0.4808], ["O", 0.4999, 0.3111, 0.9183], ["Y", 0.3578, 0.685, 0.0615], ["B", 0.8671, 0.9823, 0.128], ["B", 0.1954, 0.5075, 0.1201], ["B", 0.7295, 0.255, 0.6399], ["O", 0.4101, 0.5107, 0.5737], ["Y", 0.974, 0.205, 0.2585], ["B", 0.4542, 0.9124, 0.8937], ["O", 0.165, 0.5011, 0.6952], ["O", 0.7365, 0.3565, 0.7074], ["O", 0.3057, 0.2976, 0.2968], ["O", 0.9548, 0.9539, 0.6106], ["Y", 0.9273, 0.7457, 0.2508], ["O", 0.7898, 0.6873, 0.6068], ["O", 0.751, 0.3845, 0.0247], ["B", 0.6357, 0.6643, 0.8281], ["O", 0.4473, 0.0422, 0.6146], ["O", 0.4686, 0.4901, 0.0285], ["O", 0.118, 0.6736, 0.5302], ["O", 0.7982, 0.6917, 0.1172], ["O", 0.7293, 0.2572, 0.5164], ["O", 0.5729, 0.2821, 0.3157], ["Y", 0.2996, 0.3538, 0.6906], ["Y", 0.548, 0.1638, 0.8022], ["Y", 0.8996, 0.0998, 0.9129], ["O", 0.4318, 0.8558, 0.9994], ["O", 0.9644, 0.3995, 0.3212], ["O", 0.5678, 0.6901, 0.7323], ["O", 0.4052, 0.4737, 0.8239], ["B", 0.0493, 0.2678, 0.7109], ["O", 0.7275, 0.2002, 0.9301], ["O", 0.0518, 0.5943, 0.3069], ["O", 0.6252, 0.237, 0.1166], ["Y", 0.86, 0.3986, 0.8588], ["Y", 0.1946, 0.9557, 0.8168], ["O", 0.6045, 0.5203, 0.4911], ["O", 0.3069, 0.7594, 0.5533], ["Y", 0.4964, 0.183, 0.4775], ["O", 0.7938, 0.6808, 0.392], ["B", 0.0869, 0.2303, 0.9072], ["O", 0.2887, 0.5361, 0.1952], ["O", 0.1308, 0.861, 0.3403], ["B", 0.2747, 0.3478, 0.4108], ["O", 0.619, 0.89, 0.2569], ["O", 0.2052, 0.5482, 0.007], ["Y", 0.1077, 0.017, 0.4671], ["O", 0.1343, 0.2894, 0.8057], ["O", 0.7757, 0.2509, 0.2663], ["O", 0.6417, 0.4998, 0.2418], ["O", 0.8373, 0.8312, 0.7423], ["O", 0.0206, 0.7663, 0.0705], ["O", 0.0978, 0.4442, 0.1627], ["B", 0.7657, 0.8006, 0.6428], ["O", 0.3369, 0.1417, 0.7651], ["O", 0.2866, 0.7749, 0.227], ["O", 0.9402, 0.2298, 0.7471], ["O", 0.9431, 0.5818, 0.8683], ["O", 0.6694, 0.7416, 0.9178], ["B", 0.8155, 0.6312, 0.5024], ["Y", 0.5704, 0.4729, 0.6917], ["B", 0.3387, 0.0713, 0.6659], ["Y", 0.4579, 0.422, 0.2189], ["O", 0.8108, 0.9376, 0.0227], ["O", 0.9908, 0.9313, 0.825], ["B", 0.5817, 0.9248, 0.3679], ["Y", 0.7877, 0.0511, 0.5184], ["O", 0.0853, 0.2942, 0.6003], ["B", 0.9345, 0.907, 0.7193], ["O", 0.1621, 0.774, 0.7141], ["B", 0.1963, 0.7362, 0.6028], ["O", 0.3178, 0.2858, 0.5038], ["O", 0.692, 0.8804, 0.597], ["O", 0.3634, 0.0964, 0.3533], ["B", 0.66, 0.2498, 0.2337], ["Y", 0.8734, 0.7553, 0.9383], ["O", 0.2113, 0.4493, 0.4179], ["B", 0.1238, 0.8264, 0.0506], ["O", 0.5027, 0.2908, 0.6533], ["O", 0.5383, 0.6949, 0.135], ["Y", 0.7517, 0.4104, 0.3858], ["O", 0.2313, 0.0236, 0.6262], ["O", 0.3843, 0.8911, 0.7966], ["O", 0.8695, 0.925, 0.2316], ["O", 0.7155, 0.1407, 0.6858], ["Y", 0.2488, 0.6505, 0.3798], ["O", 0.9445, 0.1028, 0.4163], ["O", 0.6174, 0.031, 0.4166], ["O", 0.6754, 0.5477, 0.8478], ["B", 0.6997, 0.2736, 0.0225], ["Y", 0.6032, 0.6892, 0.3178], ["B", 0.2786, 0.1695, 0.3184], ["O", 0.1918, 0.798, 0.954], ["O", 0.1588, 0.9124, 0.1328], ["O", 0.159, 0.1448, 0.3164], ["Y", 0.6182, 0.8715, 0.065], ["O", 0.5519, 0.9857, 0.8943], ["O", 0.9949, 0.2833, 0.9668], ["O", 0.5203, 0.8367, 0.4293], ["Y", 0.4801, 0.8402, 0.6232]]}, "structure_after_r2scan": {"lattice_angstrom": [[11.145, 0.035, -0.035], [0.035, 10.989, -0.011], [-0.035, -0.011, 11.463]], "sites_fractional": [["Y", 0.0532, 0.4804, 0.5313], ["O", 0.8605, 0.5214, 0.4991], ["O", 0.4358, 0.5666, 0.3694], ["Y", 0.6664, 0.5637, 0.0591], ["B", 0.4544, 0.4284, 0.9215], ["Y", 0.1339, 0.6104, 0.837], ["O", 0.9254, 0.1013, 0.0987], ["B", 0.0347, 0.4741, 0.2636], ["B", 0.196, 0.857, 0.2345], ["O", 0.1141, 0.1107, 0.9128], ["B", 0.4804, 0.5337, 0.4796], ["O", 0.5065, 0.318, 0.9143], ["Y", 0.3556, 0.6849, 0.062], ["B", 0.87, 0.9927, 0.1215], ["B", 0.19, 0.5052, 0.1194], ["B", 0.7295, 0.2596, 0.638], ["O", 0.4119, 0.5247, 0.5748], ["Y", 0.9717, 0.1852, 0.2676], ["B", 0.457, 0.9141, 0.8943], ["O", 0.1597, 0.5011, 0.691], ["O", 0.7413, 0.3643, 0.7014], ["O", 0.3036, 0.2934, 0.3017], ["O", 0.9559, 0.9423, 0.6194], ["Y", 0.9267, 0.7533, 0.252], ["O", 0.7834, 0.6817, 0.6046], ["O", 0.7571, 0.3856, 0.0303], ["B", 0.6359, 0.6674, 0.8353], ["O", 0.4491, 0.0444, 0.6148], ["O", 0.4649, 0.4932, 0.0286], ["O", 0.1118, 0.6768, 0.5284], ["O", 0.7959, 0.6971, 0.1216], ["O", 0.7267, 0.2572, 0.5165], ["O", 0.5701, 0.2753, 0.307], ["Y", 0.3024, 0.3574, 0.6882], ["Y", 0.5511, 0.1672, 0.8017], ["Y", 0.9034, 0.1001, 0.9076], ["O", 0.4318, 0.8552, 0.9963], ["O", 0.9646, 0.3887, 0.3186], ["O", 0.571, 0.696, 0.7389], ["O", 0.4014, 0.482, 0.8252], ["B", 0.0481, 0.2627, 0.7024], ["O", 0.7324, 0.2059, 0.9251], ["O", 0.0456, 0.5912, 0.3057], ["O", 0.6336, 0.2277, 0.1129], ["Y", 0.8566, 0.4015, 0.8587], ["Y", 0.1951, 0.951, 0.8149], ["O", 0.6046, 0.519, 0.4875], ["O", 0.2993, 0.7682, 0.548], ["Y", 0.5028, 0.1847, 0.4796], ["O", 0.7918, 0.6958, 0.3938], ["B", 0.0912, 0.231, 0.8952], ["O", 0.2837, 0.534, 0.1946], ["O", 0.1275, 0.8555, 0.3345], ["B", 0.2746, 0.3473, 0.4122], ["O", 0.6157, 0.8944, 0.2606], ["O", 0.2016, 0.545, 0.0082], ["Y", 0.1128, 0.0048, 0.4745], ["O", 0.1365, 0.2852, 0.7926], ["O", 0.775, 0.2365, 0.2705], ["O", 0.6407, 0.4981, 0.2411], ["O", 0.8329, 0.8212, 0.7462], ["O", 0.0201, 0.7693, 0.0739], ["O", 0.0919, 0.4419, 0.1608], ["B", 0.7602, 0.7952, 0.6474], ["O", 0.3428, 0.1498, 0.763], ["O", 0.2896, 0.7763, 0.2269], ["O", 0.9405, 0.2216, 0.7404], ["O", 0.9443, 0.5833, 0.8699], ["O", 0.6674, 0.7434, 0.9258], ["B", 0.8116, 0.6352, 0.4974], ["Y", 0.5734, 0.4814, 0.6903], ["B", 0.3413, 0.0756, 0.6677], ["Y", 0.4542, 0.4213, 0.2183], ["O", 0.8093, 0.9436, 0.0232], ["O", 0.9886, 0.9205, 0.8301], ["B", 0.5831, 0.926, 0.372], ["Y", 0.7903, 0.0479, 0.5286], ["O", 0.08, 0.2898, 0.5928], ["B", 0.9327, 0.8956, 0.7252], ["O", 0.1638, 0.7697, 0.7133], ["B", 0.1922, 0.7367, 0.6007], ["O", 0.322, 0.2883, 0.5047], ["O", 0.6882, 0.8809, 0.6051], ["O", 0.3699, 0.0903, 0.3597], ["B", 0.6607, 0.2399, 0.2307], ["Y", 0.8731, 0.7568, 0.943], ["O", 0.2094, 0.4504, 0.4184], ["B", 0.123, 0.8299, 0.0515], ["O", 0.5059, 0.2977, 0.6534], ["O", 0.5359, 0.6969, 0.1383], ["Y", 0.7516, 0.405, 0.3809], ["O", 0.2329, 0.0257, 0.6318], ["O", 0.3887, 0.8939, 0.7964], ["O", 0.8759, 0.9418, 0.2272], ["O", 0.7147, 0.1445, 0.686], ["Y", 0.2422, 0.6531, 0.3771], ["O", 0.9476, 0.0887, 0.4275], ["O", 0.6232, 0.031, 0.423], ["O", 0.6757, 0.5476, 0.8524], ["B", 0.7062, 0.2727, 0.0228], ["Y", 0.601, 0.6898, 0.3172], ["B", 0.2813, 0.1622, 0.3262], ["O", 0.1901, 0.7993, 0.9558], ["O", 0.1607, 0.9164, 0.133], ["O", 0.1614, 0.1342, 0.3266], ["Y", 0.6156, 0.8776, 0.0709], ["O", 0.5529, 0.9912, 0.9001], ["O", 0.9995, 0.2882, 0.951], ["O", 0.5219, 0.8359, 0.4322], ["Y", 0.477, 0.8392, 0.6222]]}, "run_times": ["r²SCAN and HSE06 on the channel's crystal in our DFT code (4 atoms): 11 s on 16 vCPUs (Intel Xeon).", "melt, quench and vibrations of the glass with PET-MAD, 6 runs (110 atoms): 955 to 2,350 s each on 4 vCPUs (AMD EPYC, Intel Xeon).", "r²SCAN relaxation of the glass in our DFT code, 6 runs (110 atoms): 108 to 601 s each on 16 vCPUs (AMD EPYC, Intel Xeon).", "levels of the glass in our DFT code, once with HSE06 and twice with dielectric-dependent PBE0, 6 runs (110 atoms): 161 to 484 s each on 16 vCPUs (AMD EPYC, Intel Xeon).", "melt and quench of the insulator on the channel with PET-MAD, 10 runs (297 atoms): 706 to 1,628 s each on 16 vCPUs (AMD EPYC, Intel Xeon).", "r²SCAN relaxation of the stack in our DFT code, 10 runs (387 atoms): 352 to 535 s each on 16 vCPUs (AMD EPYC, Intel Xeon)."]}